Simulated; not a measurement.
{"formula": "Rb2PaSi3O9", "space_group": "P6_3/m", "property": "relaxed structure and formation energy", "method": {"name": "r²SCAN", "program": "dft", "known_error": "On compounds of Pa to Cm in our tests, with or without rVV10, it missed over 50 measured formation enthalpies by 0.07 to 0.08 eV per atom and 147 volumes by 2.2% on average. Its competing phases and elements may have used any of our builds. Put on one zero, their energies agreed within 0.13 meV per atom in nine of ten, but about one magnetic run in fifty ended in another state."}, "notes": ["A learned potential took the relaxation's first steps, and DFT finished it. No distortion of lower symmetry was looked for, except any that an order of spins or orbitals brings, so the crystal may be unstable against one.", "The values with spin–orbit coupling rest on a further run, with no atom moved and the spins started along c. All the others leave it out. With Pa to Cm we haven't tested the coupling's effect on the formation energy against measurement, and it can differ much between functionals and between programs.", "The hull is built from a list of measured and predicted phases of these elements, in the same method. Most of those were relaxed by a learned potential and then loosely by DFT, which in a few left the potential's cell as it was.", "In our tests the cohesive energies of Th to Cm missed by up to 1 eV per atom.", "A label such as O1 counts that element's sites, in the structure's order.", "The formation energy is relative to bcc Rb, tetragonal Pa, diamond Si and O₂ molecules.", "Our list of phases has no other structure of this formula, so none was compared.", "Few compounds of Pa have been made, so a missing competing phase is likelier than usual.", "A partly filled 5f shell has several states in r²SCAN, and a calculation can end in one that is up to 0.1 eV per atom above the lowest, with another gap and another ranking of the magnetic orders.", "The moments on protactinium are the spins alone, without the orbital moment, which opposes the spin and is usually as large or larger. The real moments on protactinium, and their order, may be quite different, or they may vanish.", "Protactinium has no stable isotope, so this crystal is radioactive.", "With spin–orbit coupling a gap in r²SCAN is usually too narrow, so it needn't be nearer the real one than the gap without.", "r²SCAN can choose the wrong magnetic order, or give one to a crystal that really has none."], "caution": "Some of these results are doubtful; see the notes after them.", "structure": {"cell": {"a": 7.261, "c": 10.598}, "sites": [["Rb", "4f", "1/3", "2/3", 0.0567], ["Pa", "2b", 0, 0, 0], ["Si", "6h", 0.3986, 0.1323, 0.25], ["O", "6h", 0.4918, 0.3911, 0.25], ["O", "12i", 0.0293, 0.7584, 0.6216]], "relaxed_in": "r²SCAN", "before_relaxation": {"source": "a guess, made by putting other elements into another crystal's structure, and relaxing or resizing it with learned potentials", "space_group": "P6_3/m", "cell": {"a": 7.273, "c": 10.591}, "sites": [["Rb", "4f", "1/3", "2/3", 0.0531], ["Pa", "2b", 0, 0, 0], ["Si", "6h", 0.3985, 0.1322, 0.25], ["O", "6h", 0.4923, 0.3909, 0.25], ["O", "12i", 0.0276, 0.7565, 0.6217]]}}, "values": {"formation_energy_eV_per_atom": -3.058, "energy_above_hull_meV_per_atom": 0, "cohesive_energy_eV_per_atom": 6.22, "band_gap_eV": 1.14, "gap_is_direct": true, "least_direct_gap_eV": 1.14, "density_g_per_cm3": 4.33, "volume_Å3_per_atom": 16.13, "magnetic_order": "antiferromagnetic", "kind_of_order_is_decided_in_this_method": false, "net_moment_μB_per_formula_unit": 0.0, "formation_energy_with_spin_orbit_eV_per_atom": -3.058, "band_gap_with_spin_orbit_eV": 0.97, "dimensions_of_bonding": 3, "is_polar": false, "nearest_neighbours_Å": {"Si–O": 1.61, "Pa–O": 2.27, "Rb–O": 2.97}, "neighbours": {"Rb": "9 O (3 at 2.97, 3 at 3.22 and 3 at 3.44 Å) [3 more O at 3.59 Å]", "Pa": "6 O at 2.27 Å [PaO₆ octahedron]", "Si": "4 O (2 at 1.61 and 2 at 1.65 Å) [SiO₄ tetrahedron, angles 106 to 116°]", "O1": "2 Si at 1.65 Å (134° apart) and 2 Rb at 3.44 Å", "O2": "1 Si at 1.61 Å, 1 Pa at 2.27 Å and 2 Rb at 2.97 and 3.22 Å"}, "shortest_distances_of_other_pairs_Å": {"Si–Si": 3.04, "Pa–Si": 3.68, "Rb–Si": 3.69}, "lowest_mixture_of_other_formulas": [{"formula": "Rb4Pa3Si4O17", "space_group": "C2/m", "share_of_atoms": 0.622, "formation_energy_eV_per_atom": -3.17, "structure_is_by_analogy": true}, {"formula": "Rb2Si4O9", "space_group": "P-1", "share_of_atoms": 0.278, "formation_energy_eV_per_atom": -2.859, "structure_is_by_analogy": true}, {"formula": "Rb2Si7O15", "space_group": "Cc", "share_of_atoms": 0.089, "formation_energy_eV_per_atom": -2.924, "structure_is_by_analogy": true}, {"formula": "Si", "share_of_atoms": 0.011}], "energy_above_that_mixture_meV_per_atom": -32}, "notes_on_the_results": {"notes": ["The lowest orders that were compared lie within 1 meV per magnetic atom of each other, so in this method the crystal would order only below about 10 K, if at all, unless other pairs of spins couple more strongly.", "Through its 6 O, Pa shares corners with 6 Si. Through its 4 O, Si shares corners with 2 Pa and 2 Si (Si–O–Si 134°). That count leaves out Rb.", "The relaxed crystal is itself among the listed phases, one built by analogy with a form of Rb₂ThSi₃O₉.", "The magnetic order is undecided, since the lowest states are too close to rank with confidence.", "The band gap is direct, at Γ. r²SCAN puts the filled 5f levels of protactinium too high and the empty ones too low, so the real gap may be much wider than r²SCAN's, as it was by 1.5 to 2 eV in our tests of three dioxides."]}, "run_times": {"relaxation_and_ground_state": ["The learned potential PET-MAD, first guess at the structure, which DFT may not use (30 atoms): 15 s on 4 vCPUs (Intel Xeon).", "r²SCAN single point, 7 runs (spin-polarised): from 14 s (30 atoms, 48 k-points) to 58 s (60 atoms, 16 k-points, light settings) on 16 vCPUs (Intel Xeon), summing to 2.9 min.", "r²SCAN single point, 4 runs (30 atoms, light settings): from 16 s (18 k-points) to 32 s (32 k-points, spin-polarised) on 4 vCPUs (Intel Xeon), summing to 97 s.", "r²SCAN relaxation (30 atoms, 48 k-points, spin-polarised, 6 steps): 24 s on 16 vCPUs (Intel Xeon).", "r²SCAN single point with band energies, 3 runs (30 atoms, spin-polarised): from 18 s (18 k-points, bands at 8 k-points) to 27 s (100 k-points, bands at 30 k-points) on 16 vCPUs (Intel Xeon), summing to 67 s.", "r²SCAN+SOC single point with band energies, 2 runs (30 atoms, 18 k-points): 35 s (bands at 8 k-points) and 41 s (with a search for the band edges over many further k-points) on 16 vCPUs (Intel Xeon).", "Together these used 99 vCPU-minutes."]}}